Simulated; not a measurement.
{"formula": "K3B6O10Cl", "space_group": "R3m", "property": "an insulator's quasiparticle gap, as photoemission measures it", "method": {"name": "G₀W₀, starting from the crystal as relaxed in r²SCAN", "program": "dft", "settings": {"start": "r²SCAN"}, "as_run": ["G₀W₀ from r²SCAN, by the DFT code, on the structure that r²SCAN relaxed in the DFT code, with the screening's full dependence on frequency and without spin–orbit coupling or phonons."], "by_quantity": ["band gap, least direct gap: G₀W₀ from r²SCAN"], "in_general": "One step of many-body perturbation theory corrects a starting functional's band edges for screened exchange and correlation. Excitons, phonons and spin–orbit coupling, which usually lower absorption edges, are left out. Started from r²SCAN it averaged 0.1 eV above 24 simple solids' measured gaps, and started from HSE06 0.3, scattering by 0.2. From r²SCAN, shallow filled d levels left gaps too narrow, by 1.4 eV in CuCl and 0.5 in ZnO, probably partly because our basis is incomplete. The DFT code calculates the quasiparticle levels. Our own scripts extrapolate them in plane waves and k-points, interpolate the corrections onto the crystal's denser bands, and for heavy atoms may estimate spin–orbit coupling from its effect in r²SCAN.", "caveats": ["Leaving out phonons usually makes such a gap too wide, but G₀W₀ itself can fall short here, and the two errors then partly cancel: against measured gaps with the phonons' narrowing removed, G₀W₀ from r²SCAN was 0.3 eV too narrow in MgO and 0.9 in LiF."]}, "notes": ["G₀W₀ from r²SCAN, by the DFT code, on the structure that r²SCAN relaxed in the DFT code, with the screening's full dependence on frequency and without spin–orbit coupling or phonons.", "Leaving out phonons usually makes such a gap too wide, but G₀W₀ itself can fall short here, and the two errors then partly cancel: against measured gaps with the phonons' narrowing removed, G₀W₀ from r²SCAN was 0.3 eV too narrow in MgO and 0.9 in LiF."], "structure": {"cell": {"a": 10.073, "c": 8.86}, "sites": [["K", "9b", 0.1538, 0.8462, 0], ["B", "9b", 0.1506, 0.8494, 0.5538], ["B", "9b", 0.246, 0.754, 0.3354], ["O", "3a", 0, 0, 0.6601], ["O", "9b", 0.2228, 0.7772, 0.4925], ["O", "18c", 0.0994, 0.4319, 0.257], ["Cl", "3a", 0, 0, 0.2098]], "relaxed_in": "r²SCAN", "starting_structure": "a measured one from the Crystallography Open Database"}, "values": {"band_gap_by_G₀W₀_from_r²SCAN_in_eV": 8.95, "least_direct_gap_by_G₀W₀_from_r²SCAN_in_eV": 9.01, "excess_of_the_least_direct_gap_over_the_band_gap_by_G₀W₀_from_r²SCAN_in_eV": 0.06}, "notes_on_the_results": {"notes": ["Band gap by G₀W₀: 8.95 eV, indirect, from the zone-boundary point k = (0.5, 0.5, 0) to Γ. The least direct gap is 9.01 eV, at Γ. Other k-points, in another valley or along a flat band, lie so near an edge in energy that whether the gap is direct is too close to tell. Taken at face value, the valence band is 0.02 eV lower at the zone-boundary point k = (0.5, 0, 0.5) than at the zone-boundary point k = (0.5, 0.5, 0). In r²SCAN the valence-band top is at Γ, where G₀W₀'s band is too near its own top to tell which is higher. Here k is in the reciprocal axes of the conventional cell.", "In r²SCAN, G₀W₀'s two edge states lie 6.14 eV apart. With bare exact exchange in place of r²SCAN's exchange and correlation they would lie 14.2 eV apart, so screening takes back 5.3 eV. The quasiparticles' weights Z are 0.82 at the top and 0.88 at the bottom.", "Convergence: 32 k-points, with the screening and the empty bands cut off at 100 eV, give an unconverged 8.63 eV. Extrapolating the mesh, from 16 and 32 points, changes that by −0.01 eV. Extrapolating the basis, by runs with harder PAW files and cutoffs of up to 260 eV on a coarser mesh, and by a remainder that is fitted to higher cutoffs in small cells, changes it by +0.33 eV. The numerical error is about ±0.06 eV, mostly from the basis."], "on_the_method": {"caveats": ["The numerical error is about ±0.06 eV, mostly from the basis."], "uncertainty_of_the_calculation": {"band gap": "0.06 eV"}}}, "run_times": {"this_calculation": ["G₀W₀@r²SCAN quasiparticle energies with their ground state, 4 runs (20 atoms): from 6 s (4 k-points, 645 bands, 100 eV screening cutoff) to 29 s (16 k-points, 645 bands, 100 eV screening cutoff) on 4 vCPUs (AMD EPYC), summing to 67 s.", "G₀W₀@r²SCAN quasiparticle energies with their ground state, 2 runs (20 atoms): 17 s (32 k-points, 645 bands, 100 eV screening cutoff) and 21 s (4 k-points, 2,527 bands, 260 eV screening cutoff) on 16 vCPUs (AMD EPYC).", "r²SCAN single point with band energies (20 atoms, 54 k-points, bands at 4 k-points): 8 s on 4 vCPUs (AMD EPYC).", "Together these used 15 vCPU-minutes."]}}